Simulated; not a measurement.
{"formula": "Ba3Tc2O7", "space_group": "I4/mmm", "property": "magnetic ordering temperature, exchange couplings and magnons", "method": {"name": "r²SCAN linear response, with a classical Monte Carlo", "program": "The DFT code and UppASD 6.0.2", "known_error": "On insulators it came within a fifth of the measured ordering temperature for 10 of 16 in our first test, but within a quarter for only 3 of 11 in a second, where it gave 0.5 to 5 times the measured one."}, "notes": ["The spins are turned slightly, with all the electrons free to relax, and the energy is mapped on E = −Σ J e·e over pairs of unit vectors, so a positive J favours parallel spins.", "The response is on a k-mesh of 75 points, with 252 empty bands and a smearing of 0.05 eV.", "Moments on 4d and 5d elements, here Tc, often shrink when they're turned far, which this model leaves out. Of the insulators on which we first tested this response against measurement, only one had such spins.", "The Curie–Weiss temperature is much rougher than an ordering temperature, and can have the wrong sign where couplings compete.", "A coupling's neighbours are the number of such pairs that an atom of its first site has, on average.", "With the same couplings, quantum spins S would have mean-field and Curie–Weiss temperatures (S + 1)/S times as large as these classical ones.", "The remaining notes are on the crystal's structure and ground state.", "r²SCAN can choose the wrong magnetic order, or give one to a crystal that really has none."], "caution": "Some of these results are doubtful; see the notes after them.", "structure": {"cell": {"a": 4.03, "c": 21.485}, "sites": [["Ba", "2a", 0, 0, 0], ["Ba", "4e", 0, 0, 0.1844], ["Tc", "4e", 0, 0, 0.4046], ["O", "2b", 0, 0, 0.5], ["O", "4e", 0, 0, 0.3106], ["O", "8g", 0, 0.5, 0.0954]], "relaxed_in": "r²SCAN", "starting_structure": "a calculated one from the Alexandria database"}, "values": {"neel_temperature_K": 570, "mean_field_temperature_K": 1020, "curie_weiss_temperature_K": -893, "model_keeps_the_order": true, "magnon_bandwidth_meV": 206, "fastest_magnon_speed_km_per_s": 81, "mean_spins_with_what_they_induce_μB": {"Tc": 2.61}, "chief_couplings": [{"pair": "Tc–Tc", "distance_Å": 4.03, "neighbours": 4, "spins": "opposed", "J_meV": -50.1}, {"pair": "Tc–Tc", "distance_Å": 4.1, "neighbours": 1, "spins": "opposed", "J_meV": -43.5}, {"pair": "Tc–Tc", "distance_Å": 5.7, "neighbours": 4, "spins": "parallel", "J_meV": 1.7}, {"pair": "Tc–Tc", "distance_Å": 5.75, "neighbours": 4, "spins": "parallel", "J_meV": 2.3}, {"pair": "Tc–Tc", "distance_Å": 7.23, "neighbours": 2, "spins": "parallel", "J_meV": -0.05}, {"pair": "Tc–Tc", "distance_Å": 7.23, "neighbours": 2, "spins": "opposed", "J_meV": -0.01}]}, "ground_state": {"method": "r²SCAN", "program": "dft", "energy_above_hull_meV_per_atom": 0, "magnetic_order": "antiferromagnetic"}, "notes_on_the_results": {"notes": ["In this calculation it is an insulator.", "All of one atom's couplings add up to: Tc +263 meV. In such a sum each counts as positive where it favours this order. The model fades them out between 7 and 14 Å, and each sum is of the faded ones, though the chief couplings are given whole. In the model, parallel spins lie 247 meV per spin above this order, with the structure held.", "In the model this order is stable against every small turn, so no spiral, canting or other order lies lower.", "In one direction its order has next to no stiffness, since its layers or chains are hardly coupled or since couplings cancel, and a lone layer or chain of such spins never quite orders. So the Monte Carlo's figure is only an estimate: the temperature at which the order spreads across the finite sample that was simulated, or across one of its layers. Whether and where the real crystal orders would depend on its anisotropy and on quantum fluctuations, which are left out.", "The magnons are from linear spin-wave theory without anisotropy. The long waves' speed in the slowest direction couldn't be settled.", "The remaining notes are on the crystal's structure and ground state.", "Without a U, the gap in r²SCAN of a compound with moments on an open d shell can be several times too narrow."]}, "run_times": {"this_property": ["r²SCAN single point (24 atoms, 48 k-points, spin-polarised, light settings): 17 s on 4 vCPUs (Intel Xeon).", "r²SCAN single point with exchange couplings (24 atoms, 75 k-points, spin-polarised): 6.8 min on 16 vCPUs (Intel Xeon).", "UppASD, classical Heisenberg Monte Carlo temperature scan with the model's ground state and spin waves (4 spins and 274 couplings per cell, supercells of some thousands of spins): 37 s on 16 vCPUs (Intel Xeon).", "Together these used 2.0 vCPU-hours."]}}